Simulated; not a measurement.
{"formula": "MnRh2Cu", "space_group": "P4/mmm", "property": "Bader charges", "method": {"name": "r²SCAN, with Bader's analysis of the density", "program": "our DFT code", "known_error": "In our tests on over 100 crystals, our DFT code's and VASP's mean charges of an element differed by 0.01 e in the median, and by about 0.3 e at most, in perchlorates, where our DFT code's match a calculation with all the electrons."}, "notes": ["A Bader charge is not an oxidation state: in a salt it's usually smaller, and in an alloy it also counts how the atoms share the space.", "Our own script averages the atoms' charges, and gives any maximum of the density on a bond between two like atoms of a non-metal or metalloid to those atoms.", "Electrons between the atoms, as in an electride, count as an atom's unless the density has a maximum there.", "The remaining notes are on the crystal's structure and ground state.", "r²SCAN can give a metal moments that are too large, or that the real one lacks, and can choose the wrong order."], "structure": {"cell": {"a": 3.849, "c": 3.553}, "sites": [["Mn", "1a", 0, 0, 0], ["Rh", "2e", 0, 0.5, 0.5], ["Cu", "1c", 0.5, 0.5, 0]], "relaxed_in": "r²SCAN", "starting_structure": "a calculated one from the Alexandria database"}, "values": {"mean_charges_e": {"Mn": 0.85, "Rh": -0.46, "Cu": 0.08}, "mean_basin_volumes_Å3": {"Mn": 10.1, "Rh": 15.8, "Cu": 11.0}}, "ground_state": {"method": "r²SCAN", "program": "our DFT code", "energy_above_hull_meV_per_atom": 70, "magnetic_order": "ferromagnetic"}, "notes_on_the_results": {"notes": ["The remaining notes are on the crystal's structure and ground state.", "Another structure of this formula, one built by analogy with a form of VRh₂Cu, in space group Fm-3m, lies 7 meV per atom below the crystal."]}, "run_times": {"this_property": ["Our DFT code, r²SCAN single point with Bader charges (4 atoms, 3,744 k-points, spin-polarised): 99 s on 4 vCPUs (AMD EPYC)."]}}